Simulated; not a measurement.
{"formula": "Ca11Au4In9", "space_group": "Cmmm", "property": "plasma frequency and Fermi velocity", "method": {"name": "r²SCAN", "program": "The DFT code and BoltzTraP2 26.3.1", "known_error": "In our tests on 28 metals, its plasma frequencies missed the measured ones by 13% in the median and were mostly too high, most of all in the magnets Fe and FeSn, at 1.7 and 2.6 times the measured."}, "notes": ["BoltzTraP2 interpolated the bands from 1054 irreducible k-points. The sums over the Fermi surface are at 300 K, without spin–orbit coupling. The plasma frequency is Drude's, unscreened. All electrons are taken to have one mean free path λ, which isn't calculated. Correlations that make electrons heavier are left out."], "values": {"plasma_frequency_eV": 3.52, "rms_fermi_velocity_1e5_m_per_s": 5.33, "resistivity_times_mean_free_path_1e-16_ohm_m2": 24.1, "lowest_plasma_frequency_eV": 1.99, "highest_plasma_frequency_eV": 5.17, "resistivity_times_mean_free_path_along_best_axis_1e-16_ohm_m2": 12.7, "resistivity_times_mean_free_path_along_worst_axis_1e-16_ohm_m2": 54.4}, "structure": {"cell": {"a": 15.089, "b": 22.689, "c": 3.69}, "sites": [["Ca", "2a", 0, 0, 0], ["Ca", "4g", 0.3074, 0, 0], ["Ca", "4i", 0, 0.1604, 0], ["Ca", "4i", 0, 0.3734, 0], ["Ca", "8p", 0.2368, 0.174, 0], ["Au", "8q", 0.1544, 0.3979, 0.5], ["In", "2c", 0.5, 0, 0.5], ["In", "8q", 0.101, 0.2665, 0.5], ["In", "8q", 0.1482, 0.0693, 0.5]], "relaxed_in": "r²SCAN", "starting_structure": "a calculated one from the Alexandria database"}, "ground_state": {"method": "r²SCAN", "program": "dft", "energy_above_hull_meV_per_atom": 2, "magnetic_order": "none"}, "notes_on_the_results": {"notes": ["The plasma frequency is 5.17 eV along c, 2.57 along a and 1.99 along b, with a root mean square of 3.52. On their own k-mesh, these sums have 0.44 states per eV and atom at the Fermi level.", "The resistivity times λ is 12.7 × 10⁻¹⁶ Ω m² along c, 36.5 along a and 54.4 along b, with a harmonic mean of 24.1."]}, "run_times": {"this_property": ["r²SCAN single point with band energies, 10 runs (24 atoms, 99 k-points): from 47 s (bands at 32 k-points) to 2.5 min (bands at 320 k-points) on 16 vCPUs (Intel Xeon), summing to 18 min.", "BoltzTraP2, band interpolation and Boltzmann transport, 5 runs (24 atoms): from 3 s (15 bands, 32 irreducible k-points) to 9 s (16 bands, 1,054 irreducible k-points) on 4 vCPUs (AMD EPYC), summing to 23 s.", "Together these used 4.8 vCPU-hours."]}}